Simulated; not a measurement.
{"material": "amorphous Hf₀.₇B₀.₃O₁.₈₅ on monolayer MoS₂", "family": "amorphous insulators on monolayer channels", "design": {"channel": "MoS2", "host": "Hf", "guest": "B", "share": 0.3, "nitrogen": 0}, "what": "one periodic stack of amorphous Hf₀.₇B₀.₃O₁.₈₅ and monolayer MoS₂, with two interfaces", "formula": "Hf28Mo12B12H8O78S24", "method": "A stack is periodic, with one perfect trigonal prismatic sheet of 12 formula units between the two faces of a film of the insulator. The film was melted and quenched alone by the learned potential PET-MAD, with every mass set to 25 u, and four hydrogens on each face, which extra anions balance (two H₂O in an oxide). Restraints kept it within 21 Å, the anions apart, and each hydrogen on an anion near its face. That potential, with D3's dispersion, laid the sheet on the film and set the stack's height. Then r²SCAN+rVV10 relaxed its atoms for up to about eight steps at Γ, and r²SCAN at one other k-point lined up the sheet and the film's middle by the potentials at their atoms. The insulator's edges are medians over 6 cells of the glass alone, which PET-MAD quenched and r²SCAN relaxed. They are from PBE0 with 1/ε∞ of exact exchange, in one snapshot of PET-MAD's zero-point and 300 K vibrations. The sheet is cut from the 2H crystal, as r²SCAN+rVV10 relaxes that. Its edges are the free sheet's in HSE06, each moved as spin–orbit coupling moves r²SCAN's. The code is our DFT code, but for the crystal, the spin–orbit shifts and the glass's ε∞, which are VASP's.", "check_against_measurements": {"summary": "This method failed its check, against 20 barriers for holes by photoemission on MoS₂ and WS₂ of one or more layers. A change of insulator was 1.31 eV off (root mean square), where 0.5 was allowed and predicting no change gives 1.28. The values were 1.0 eV off, and the worst, one each of TiO₂ and ZnO, 2.5 eV. Three changes of channel on silica were 0.95 eV off, against 0.57. Six conduction edges by internal photoemission were from 0.4 eV too low to 1.4 eV too high. These figures are from before hydrogen was tethered to the anions in the melt. The channel's gap, which the barrier for electrons subtracts, is unchecked, as are the density, the permittivity and the bonds.", "properties": {}}, "caveats": ["The barriers rest on the dipoles of the film's faces, which the potential and the assumed amount of hydrogen set, and the standard errors leave that out. The potential feels no long-range field, and nothing keeps a film unpolarised. So a stack's barriers are for the film's middle, between faces whose own can differ by 2 eV. An insulator that is grown on a sheet may meet it quite differently, and its screening of the sheet's gap isn't included.", "A stack has a gap if r²SCAN gives it over 0.3 eV at its one k-point. The others are averaged in, and the mean is unsound if they are the majority.", "By our own rule, a cell is partly crystallised if its cations' strongest Bragg peak is over half a perfect crystal's. Glassy ones have 0.15 to 0.4 of it, and some lie between.", "The hybrid's gaps of these glasses can miss those of real films by about 2 eV either way. Silica's is 9.9 eV against a measured 8.9 (Afanas'ev and Stesmans, 2000).", "The quick quench leaves defects in some films, such as molecules of water, or silicon with under four anions."], "against_photoemission": "This very pair wasn't compared. In the check's HfO₂ on multilayer MoS₂, the barrier for holes is 0.19 eV above the median of 2 series of measurements (whose values span 0.2 eV). This design may miss by another amount.", "this_stack": {"electron_barrier_ev": 2.718, "hole_barrier_ev": 2.006, "r2scan_gap_at_one_k_point_ev": 2.13}, "mean_of_all_stacks": {"electron_barrier_ev": 2.389, "hole_barrier_ev": 2.337, "percent_with_a_gap": 100.0}, "partly_crystallised": false, "strongest_bragg_peak_of_the_cations": 0.267, "closest_pair_across_without_hydrogen": {"atoms": "S–O", "angstrom": 2.92}, "hydrogens_on_no_anion": 0, "oxygens_with_two_or_more_hydrogens": 0, "quench_ps": 14.4, "structure_from_learned_potential": {"lattice_angstrom": [[11.0, 0.0, 0.0], [-5.5, 9.526, 0.0], [0.0, 0.0, 25.335]], "sites_fractional": [["Mo", 0.1584, 0.6597, 0.0685], ["S", 0.8266, 0.3276, 0.0062], ["S", 0.8268, 0.3295, 0.1288], ["Mo", 0.3264, 0.9939, 0.0679], ["S", 0.9942, 0.6614, 0.0063], ["S", 0.9917, 0.6612, 0.1291], ["Mo", 0.1594, 0.1616, 0.0669], ["S", 0.827, 0.8285, 0.0061], ["S", 0.8266, 0.8274, 0.1288], ["Mo", 0.3262, 0.495, 0.0671], ["S", 0.9923, 0.1612, 0.006], ["S", 0.9935, 0.1617, 0.1288], ["Mo", 0.4926, 0.8266, 0.0682], ["S", 0.1591, 0.4948, 0.0064], ["S", 0.1599, 0.4936, 0.1292], ["Mo", 0.4943, 0.329, 0.0671], ["S", 0.1604, 0.9942, 0.0062], ["S", 0.1594, 0.9948, 0.1285], ["Mo", 0.6606, 0.6613, 0.0671], ["S", 0.3268, 0.3286, 0.0056], ["S", 0.3269, 0.3293, 0.1274], ["Mo", 0.8273, 0.9944, 0.0678], ["S", 0.4933, 0.6617, 0.0061], ["S", 0.4936, 0.6599, 0.1288], ["Mo", 0.6604, 0.1618, 0.0677], ["S", 0.3241, 0.8248, 0.0078], ["S", 0.3259, 0.8276, 0.1297], ["Mo", 0.8268, 0.4951, 0.0671], ["S", 0.4932, 0.1609, 0.0064], ["S", 0.4935, 0.1624, 0.1289], ["Mo", 0.9927, 0.8272, 0.0674], ["S", 0.6606, 0.4953, 0.0054], ["S", 0.6614, 0.496, 0.1283], ["Mo", 0.9931, 0.3279, 0.0676], ["S", 0.6602, 0.9941, 0.007], ["S", 0.6605, 0.995, 0.1291], ["O", 0.0188, 0.6677, 0.632], ["O", 0.0554, 0.1443, 0.4525], ["Hf", 0.3607, 0.9302, 0.8411], ["O", 0.2689, 0.4688, 0.2762], ["O", 0.9253, 0.5267, 0.4366], ["B", 0.3901, 0.5529, 0.5052], ["B", 0.4556, 0.9476, 0.5574], ["O", 0.7145, 0.6364, 0.6521], ["Hf", 0.1814, 0.1089, 0.5965], ["Hf", 0.724, 0.632, 0.7288], ["Hf", 0.1578, 0.482, 0.3418], ["O", 0.6794, 0.2822, 0.494], ["Hf", 0.9138, 0.9889, 0.4958], ["O", 0.5836, 0.0073, 0.6882], ["Hf", 0.8331, 0.2971, 0.5488], ["O", 0.4104, 0.0031, 0.5199], ["O", 0.7685, 0.2193, 0.2534], ["Hf", 0.3699, 0.7962, 0.6687], ["O", 0.5003, 0.3018, 0.4207], ["O", 0.6382, 0.2217, 0.5903], ["O", 0.2167, 0.856, 0.686], ["O", 0.4212, 0.9962, 0.3171], ["O", 0.4529, 0.9601, 0.909], ["O", 0.0654, 0.3824, 0.73], ["Hf", 0.9761, 0.7107, 0.5569], ["O", 0.1038, 0.8975, 0.6051], ["Hf", 0.6189, 0.684, 0.5968], ["O", 0.9113, 0.3411, 0.6207], ["O", 0.6748, 0.2336, 0.3702], ["Hf", 0.165, 0.2955, 0.5031], ["O", 0.908, 0.6966, 0.308], ["Hf", 0.6486, 0.8476, 0.3839], ["O", 0.4706, 0.3577, 0.3197], ["Hf", 0.1841, 0.109, 0.8198], ["O", 0.3713, 0.719, 0.7427], ["O", 0.5691, 0.4323, 0.5417], ["O", 0.3904, 0.1761, 0.6092], ["O", 0.4954, 0.3627, 0.2262], ["O", 0.7814, 0.0931, 0.5272], ["B", 0.4482, 0.5448, 0.7817], ["O", 0.4594, 0.8098, 0.3981], ["O", 0.5082, 0.2236, 0.7175], ["O", 0.0547, 0.9249, 0.788], ["Hf", 0.2155, 0.253, 0.3115], ["O", 0.5136, 0.6429, 0.5254], ["O", 0.7532, 0.5181, 0.3606], ["Hf", 0.4903, 0.2298, 0.5339], ["O", 0.1972, 0.3948, 0.6488], ["O", 0.6723, 0.5421, 0.4591], ["O", 0.2813, 0.3328, 0.5746], ["O", 0.4906, 0.6706, 0.8087], ["O", 0.1966, 0.748, 0.813], ["B", 0.5479, 0.4218, 0.2739], ["O", 0.3155, 0.2333, 0.7577], ["O", 0.6763, 0.5409, 0.2739], ["O", 0.3046, 0.4613, 0.7734], ["O", 0.8685, 0.6129, 0.767], ["O", 0.7688, 0.8155, 0.7519], ["O", 0.5385, 0.5093, 0.7627], ["O", 0.2908, 0.4099, 0.3696], ["O", 0.9316, 0.5154, 0.5395], ["Hf", 0.4823, 0.4722, 0.3999], ["Hf", 0.8233, 0.2125, 0.3253], ["Hf", 0.1838, 0.2935, 0.7186], ["O", 0.4355, 0.5336, 0.6263], ["O", 0.277, 0.1359, 0.5123], ["O", 0.5493, 0.9043, 0.549], ["O", 0.2598, 0.5351, 0.518], ["B", 0.6673, 0.5442, 0.5127], ["Hf", 0.5208, 0.1334, 0.6513], ["O", 0.2286, 0.9993, 0.8778], ["B", 0.4116, 0.1875, 0.7552], ["O", 0.9529, 0.4332, 0.3399], ["O", 0.5024, 0.8934, 0.807], ["O", 0.247, 0.1187, 0.3486], ["Hf", 0.0972, 0.555, 0.4836], ["O", 0.0075, 0.3436, 0.5023], ["O", 0.3714, 0.4455, 0.4696], ["Hf", 0.0678, 0.492, 0.658], ["O", 0.8023, 0.0044, 0.6782], ["B", 0.0873, 0.8131, 0.6528], ["O", 0.0173, 0.8811, 0.5025], ["B", 0.3097, 0.428, 0.6144], ["B", 0.7742, 0.5897, 0.3133], ["B", 0.6918, 0.9629, 0.5467], ["O", 0.9889, 0.8264, 0.6907], ["Hf", 0.2201, 0.939, 0.4751], ["Hf", 0.4435, 0.1596, 0.3578], ["B", 0.4644, 0.7682, 0.7858], ["O", 0.7685, 0.6547, 0.544], ["O", 0.0401, 0.1296, 0.5552], ["O", 0.0872, 0.4536, 0.8487], ["Hf", 0.0603, 0.7601, 0.7559], ["O", 0.0469, 0.1449, 0.7685], ["O", 0.3692, 0.0171, 0.4175], ["O", 0.1782, 0.5631, 0.4139], ["O", 0.4112, 0.9422, 0.6091], ["O", 0.7582, 0.89, 0.447], ["O", 0.0362, 0.2576, 0.3256], ["O", 0.2084, 0.1864, 0.2381], ["O", 0.2476, 0.6418, 0.6273], ["O", 0.7486, 0.012, 0.3381], ["O", 0.0875, 0.6055, 0.725], ["O", 0.1572, 0.7523, 0.5138], ["O", 0.1171, 0.1198, 0.6702], ["O", 0.7517, 0.8849, 0.5612], ["B", 0.6627, 0.9445, 0.6728], ["Hf", 0.1727, 0.5461, 0.7822], ["Hf", 0.7187, 0.3879, 0.4251], ["O", 0.1573, 0.218, 0.8736], ["O", 0.1772, 0.6764, 0.3231], ["Hf", 0.9386, 0.9724, 0.7209], ["O", 0.5745, 0.8118, 0.651], ["O", 0.3835, 0.0926, 0.7961], ["O", 0.5948, 0.6539, 0.3661], ["O", 0.1325, 0.8033, 0.4074], ["Hf", 0.32, 0.8448, 0.367], ["Hf", 0.9914, 0.631, 0.3644], ["H", 0.2485, 0.479, 0.24], ["H", 0.1666, 0.2038, 0.2079], ["H", 0.6985, 0.143, 0.2331], ["H", 0.3973, 0.2873, 0.2268], ["H", 0.5294, 0.9439, 0.9162], ["H", 0.1208, 0.2815, 0.8711], ["H", 0.0516, 0.4787, 0.8788], ["H", 0.2049, 0.9961, 0.9147]]}, "structure_after_r2scan": {"lattice_angstrom": [[11.0, 0.0, 0.0], [-5.5, 9.526, 0.0], [0.0, 0.0, 25.335]], "sites_fractional": [["Mo", 0.138, 0.6683, 0.0697], ["S", 0.8054, 0.3351, 0.007], ["S", 0.8054, 0.3364, 0.1303], ["Mo", 0.3059, 0.0019, 0.0687], ["S", 0.9729, 0.6687, 0.007], ["S", 0.9707, 0.6685, 0.1307], ["Mo", 0.1392, 0.1693, 0.0682], ["S", 0.8057, 0.8359, 0.007], ["S", 0.8056, 0.8344, 0.1305], ["Mo", 0.3056, 0.5025, 0.0683], ["S", 0.9719, 0.1687, 0.0071], ["S", 0.9733, 0.1691, 0.1307], ["Mo", 0.4714, 0.8349, 0.0692], ["S", 0.1379, 0.5023, 0.0073], ["S", 0.1389, 0.5012, 0.1308], ["Mo", 0.4727, 0.3359, 0.0686], ["S", 0.1394, 0.002, 0.0068], ["S", 0.1385, 0.0016, 0.1298], ["Mo", 0.6389, 0.6689, 0.0684], ["S", 0.3061, 0.3362, 0.0066], ["S", 0.306, 0.3365, 0.1295], ["Mo", 0.8066, 0.0021, 0.0693], ["S", 0.472, 0.6696, 0.0069], ["S", 0.4722, 0.6681, 0.1304], ["Mo", 0.6388, 0.1693, 0.0688], ["S", 0.3031, 0.8329, 0.0082], ["S", 0.3052, 0.8357, 0.1311], ["Mo", 0.8055, 0.5023, 0.0684], ["S", 0.4724, 0.169, 0.0071], ["S", 0.472, 0.1689, 0.1303], ["Mo", 0.9719, 0.8349, 0.0685], ["S", 0.6389, 0.5023, 0.0066], ["S", 0.6396, 0.5029, 0.1298], ["Mo", 0.9718, 0.335, 0.0689], ["S", 0.6399, 0.0018, 0.0083], ["S", 0.6391, 0.0025, 0.1307], ["O", 0.0313, 0.6735, 0.6316], ["O", 0.0492, 0.1404, 0.4511], ["Hf", 0.3802, 0.9389, 0.8414], ["O", 0.2648, 0.454, 0.2771], ["O", 0.9241, 0.5209, 0.4366], ["B", 0.3902, 0.5476, 0.5044], ["B", 0.4531, 0.9396, 0.5556], ["O", 0.7242, 0.6347, 0.6492], ["Hf", 0.1815, 0.1105, 0.5966], ["Hf", 0.7531, 0.6303, 0.7246], ["Hf", 0.155, 0.4721, 0.3421], ["O", 0.6828, 0.2777, 0.4946], ["Hf", 0.9107, 0.9838, 0.4951], ["O", 0.5804, 0.9999, 0.6871], ["Hf", 0.8343, 0.2945, 0.5506], ["O", 0.4057, 0.9976, 0.5196], ["O", 0.7721, 0.2108, 0.2537], ["Hf", 0.3651, 0.7868, 0.6694], ["O", 0.499, 0.2899, 0.4236], ["O", 0.6373, 0.2124, 0.5903], ["O", 0.2281, 0.8808, 0.681], ["O", 0.4159, 0.9865, 0.317], ["O", 0.4566, 0.9683, 0.9119], ["O", 0.0828, 0.4043, 0.7339], ["Hf", 0.9752, 0.7081, 0.5557], ["O", 0.099, 0.8986, 0.6016], ["Hf", 0.6192, 0.6784, 0.5965], ["O", 0.9189, 0.3469, 0.6218], ["O", 0.6731, 0.2227, 0.3709], ["Hf", 0.1647, 0.2905, 0.501], ["O", 0.9003, 0.6879, 0.3096], ["Hf", 0.6463, 0.8377, 0.3835], ["O", 0.4675, 0.3464, 0.3213], ["Hf", 0.198, 0.1103, 0.819], ["O", 0.4138, 0.7378, 0.7442], ["O", 0.5694, 0.4275, 0.5414], ["O", 0.3885, 0.1712, 0.6061], ["O", 0.4867, 0.3512, 0.2276], ["O", 0.7844, 0.091, 0.529], ["B", 0.4771, 0.5499, 0.7788], ["O", 0.4566, 0.798, 0.3963], ["O", 0.5134, 0.219, 0.7154], ["O", 0.0729, 0.9285, 0.7831], ["Hf", 0.2118, 0.2408, 0.3152], ["O", 0.512, 0.637, 0.5262], ["O", 0.7448, 0.5045, 0.3609], ["Hf", 0.4898, 0.2253, 0.5312], ["O", 0.1992, 0.3941, 0.65], ["O", 0.6707, 0.5347, 0.4581], ["O", 0.2781, 0.3316, 0.5743], ["O", 0.5151, 0.6697, 0.8095], ["O", 0.2205, 0.7629, 0.8092], ["B", 0.5417, 0.4111, 0.2748], ["O", 0.3209, 0.2314, 0.7546], ["O", 0.6693, 0.5311, 0.2746], ["O", 0.3337, 0.4718, 0.7665], ["O", 0.9073, 0.6066, 0.7553], ["O", 0.7862, 0.8053, 0.753], ["O", 0.5684, 0.5135, 0.7611], ["O", 0.2887, 0.4017, 0.3712], ["O", 0.9306, 0.5125, 0.5397], ["Hf", 0.483, 0.4621, 0.3999], ["Hf", 0.8226, 0.2034, 0.326], ["Hf", 0.1868, 0.2959, 0.7205], ["O", 0.4393, 0.5245, 0.6282], ["O", 0.2755, 0.1341, 0.5096], ["O", 0.5494, 0.9012, 0.5452], ["O", 0.2603, 0.5322, 0.5153], ["B", 0.6665, 0.539, 0.5118], ["Hf", 0.5131, 0.1218, 0.6489], ["O", 0.2316, 0.9924, 0.8763], ["B", 0.4206, 0.1897, 0.7538], ["O", 0.9499, 0.4239, 0.3411], ["O", 0.5244, 0.8938, 0.8153], ["O", 0.2463, 0.1111, 0.3541], ["Hf", 0.0959, 0.5505, 0.4836], ["O", 0.0076, 0.3404, 0.5031], ["O", 0.3736, 0.4402, 0.4693], ["Hf", 0.0809, 0.4992, 0.6569], ["O", 0.7988, 0.9944, 0.681], ["B", 0.0924, 0.8213, 0.6493], ["O", 0.0137, 0.8747, 0.4998], ["B", 0.3115, 0.4254, 0.615], ["B", 0.767, 0.5792, 0.3142], ["B", 0.6915, 0.9584, 0.5461], ["O", 0.9918, 0.8275, 0.6878], ["Hf", 0.2175, 0.9343, 0.4739], ["Hf", 0.4432, 0.1487, 0.3595], ["B", 0.497, 0.7762, 0.7894], ["O", 0.7681, 0.6508, 0.542], ["O", 0.0409, 0.1252, 0.5531], ["O", 0.1613, 0.4956, 0.8524], ["Hf", 0.0901, 0.7735, 0.7495], ["O", 0.0525, 0.146, 0.7696], ["O", 0.3707, 0.0046, 0.4179], ["O", 0.175, 0.5586, 0.4133], ["O", 0.4092, 0.9303, 0.6075], ["O", 0.7512, 0.8864, 0.4477], ["O", 0.033, 0.2471, 0.3281], ["O", 0.2077, 0.1719, 0.2422], ["O", 0.258, 0.6387, 0.6215], ["O", 0.7458, 0.0028, 0.338], ["O", 0.1695, 0.6522, 0.716], ["O", 0.1552, 0.7485, 0.513], ["O", 0.1189, 0.1228, 0.6704], ["O", 0.7507, 0.8799, 0.5612], ["B", 0.6594, 0.9365, 0.6726], ["Hf", 0.2164, 0.5691, 0.7807], ["Hf", 0.7188, 0.3786, 0.4252], ["O", 0.199, 0.2426, 0.8686], ["O", 0.1732, 0.6661, 0.3225], ["Hf", 0.9447, 0.9725, 0.7214], ["O", 0.5735, 0.8061, 0.6489], ["O", 0.3977, 0.1027, 0.7975], ["O", 0.5954, 0.6444, 0.3666], ["O", 0.1294, 0.7956, 0.4064], ["Hf", 0.3166, 0.834, 0.3666], ["Hf", 0.9891, 0.6228, 0.364], ["H", 0.2506, 0.4645, 0.2403], ["H", 0.1664, 0.1858, 0.2111], ["H", 0.707, 0.1341, 0.2319], ["H", 0.3893, 0.2737, 0.2295], ["H", 0.5309, 0.9521, 0.9231], ["H", 0.1735, 0.3145, 0.8726], ["H", 0.1119, 0.5065, 0.8816], ["H", 0.2126, 0.9924, 0.9135]]}, "definitions": "The barrier for holes is the channel's valence edge less the insulator's, and that for electrons is the insulator's conduction edge less the channel's. By our own rule, the glass's valence edge passes over one filled level for every 20 anions, which in oxides usually puts it 0.2 to 0.7 eV under the highest, and with nitrogen can put it further. Its conduction edge passes over up to as many empty levels that are spread over fewer than ten atoms.", "run_times": ["r²SCAN and HSE06 on the channel in our DFT code, 2 runs (3 to 12 atoms): 8 to 30 s each on 16 vCPUs (AMD EPYC, Intel Xeon).", "melt, quench and vibrations of the glass with PET-MAD, 6 runs (114 atoms): 2,538 to 2,713 s each on 4 vCPUs (AMD EPYC).", "r²SCAN relaxation of the glass in our DFT code, 6 runs (114 atoms): 170 to 969 s each on 16 vCPUs (AMD EPYC, Intel Xeon).", "levels of the glass in our DFT code, once with HSE06 and twice with dielectric-dependent PBE0, 6 runs (114 atoms): 505 to 909 s each on 16 vCPUs (AMD EPYC, Intel Xeon).", "melt and quench of the film with PET-MAD, 16 runs (126 atoms): 1,660 to 2,568 s each on 4 vCPUs (AMD EPYC).", "relaxation of the sheet on the film with PET-MAD and D3, 16 runs (162 atoms): 400 to 730 s each on 4 vCPUs (AMD EPYC).", "r²SCAN+rVV10 relaxation of the stack in our DFT code, 16 runs (162 atoms): 93 to 201 s each on 16 vCPUs (AMD EPYC, Intel Xeon)."]}